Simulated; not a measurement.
{"series": "Capture at the levels of F_O–Ga_Hf in Hf₀.₅Zr₀.₅O₂ in hafnia's polar orthorhombic form, with Hf and Zr in alternate (001) planes", "what_changes": "the charge", "about": "These values are gathered from the members' own records, and the series may have further members that aren't given here. A pair of members is compared in the methods that have both. The methods disagree on it if two put it in opposite orders, each by more than any stated margin, and it's otherwise too close to tell if one is within that margin. Signs are counted likewise. A percentage is null where the mean size is within the margin. Agreement between methods doesn't show that they're right.", "quantities": [{"quantity": "the level above the valence band, in eV", "methods_and_checks": ["DFT, in supercells of 120 to 224 sites, with the screened hybrid HSE06, r²SCAN with 1/ε∞ of exact exchange (DD-r²SCAN), the middle-range hybrid HISS and plain r²SCAN. Each has its own band edges and its own curves, along the line between the two charges' minima. A small v is a vacancy. HSE06's levels passed their lab check, missing 55 measured ones, mostly in Si, Ge and GaN, by 0.13 eV on average (10% of the gap), while HISS's and r²SCAN's failed it. HSE06's differences within a host missed by 0.14 eV, nearly their own mean size, its only three in oxides were about 0.4 eV too shallow, and no gate oxide or silicon nitride was checked."], "members": [{"member": "(+1/0)", "note": "It lies on site 2 of O's 4 kinds (2 Hf and 1 Zr at a mean 2.11 Å in the crystal). Its own record has further notes. It's outside the gap in r²SCAN. The search for starts, in HSE06 or r²SCAN, met a state well under its own lowest F_O–Ga_Hf(+1), at this charge or another, in which the host had rearranged further or another defect had formed. That state wasn't taken as a start.", "HSE06": 0.66, "DD-r²SCAN": 1.09, "HISS": 1.22, "r²SCAN": -0.03}, {"member": "(0/-1)", "note": "It lies on site 2 of O's 4 kinds (2 Hf and 1 Zr at a mean 2.11 Å in the crystal). -1 is never the stable charge.", "HSE06": 5.21, "DD-r²SCAN": 5.64, "HISS": 5.94, "r²SCAN": 4.39}, {"member": "(-1/-2)", "note": "It lies on site 2 of O's 4 kinds (2 Hf and 1 Zr at a mean 2.11 Å in the crystal). -1 is never the stable charge. Its own record has further notes.", "HSE06": 4.79, "DD-r²SCAN": 5.29, "HISS": 5.59, "r²SCAN": 3.99}], "agreement": {"margin": 0.03, "all methods": {"on_each_member's_sign": {"disagree": 0}, "on_each_pair's_order": {"agree": 3, "disagree": 0}}, "DD-r²SCAN against HSE06": {"on_each_member's_sign": {"agree": 3, "disagree": 0}, "on_each_pair's_order": {"agree": 3, "disagree": 0}, "mean_difference": 0.453, "mean_absolute_difference_as_percent_of_the_mean_size": 12.8, "mean_absolute_difference_in_changes_between_members_as_percent_of_their_mean_size": 1.5}, "HISS against HSE06": {"on_each_member's_sign": {"agree": 3, "disagree": 0}, "on_each_pair's_order": {"agree": 3, "disagree": 0}, "mean_difference": 0.697, "mean_absolute_difference_as_percent_of_the_mean_size": 19.6, "mean_absolute_difference_in_changes_between_members_as_percent_of_their_mean_size": 5.3}, "r²SCAN against HSE06": {"on_each_member's_sign": {"disagree": 0}, "on_each_pair's_order": {"agree": 3, "disagree": 0}, "mean_difference": -0.77, "mean_absolute_difference_as_percent_of_the_mean_size": 21.7, "mean_absolute_difference_in_changes_between_members_as_percent_of_their_mean_size": 2.9}}}, {"quantity": "the mean of the two charges' relaxation energies, in eV", "methods_and_checks": ["DFT, in supercells of 120 to 224 sites, with the screened hybrid HSE06, r²SCAN with 1/ε∞ of exact exchange (DD-r²SCAN), the middle-range hybrid HISS and plain r²SCAN. Each has its own band edges and its own curves, along the line between the two charges' minima. A small v is a vacancy. These missed their lab check: 20 in HSE06, mostly in GaN, were too large by 0.17 eV on average (53% of their mean), as an offset and not a factor, though changes within a host were good to 28%."], "members": [{"member": "(+1/0)", "note": "It lies on site 2 of O's 4 kinds (2 Hf and 1 Zr at a mean 2.11 Å in the crystal). Its own record has further notes. HSE06's, DD-r²SCAN's and r²SCAN's rest on an extended curve.", "HSE06": 1.3, "DD-r²SCAN": 1.41, "HISS": 1.54}, {"member": "(0/-1)", "note": "It lies on site 2 of O's 4 kinds (2 Hf and 1 Zr at a mean 2.11 Å in the crystal). -1 is never the stable charge. HSE06's, DD-r²SCAN's, HISS's and r²SCAN's rest on an extended curve.", "HSE06": 1.36, "DD-r²SCAN": 1.48}, {"member": "(-1/-2)", "note": "It lies on site 2 of O's 4 kinds (2 Hf and 1 Zr at a mean 2.11 Å in the crystal). -1 is never the stable charge. Its own record has further notes. r²SCAN's rests on an extended curve.", "HSE06": 1.64, "DD-r²SCAN": 1.75, "HISS": 1.83, "r²SCAN": 1.5}]}, {"quantity": "the classical barrier to capturing an electron, in eV, where the level is in the gap and the curves give one under 2.5", "methods_and_checks": ["DFT, in supercells of 120 to 224 sites, with the screened hybrid HSE06, r²SCAN with 1/ε∞ of exact exchange (DD-r²SCAN), the middle-range hybrid HISS and plain r²SCAN. Each has its own band edges and its own curves, along the line between the two charges' minima. A small v is a vacancy. These missed their lab check: half of 16 in HSE06 were 0.12 to 2.3 eV where the measured activation energy is under 0.09, so a high one doesn't show that the real capture is slow."], "members": [{"member": "(+1/0)", "note": "It lies on site 2 of O's 4 kinds (2 Hf and 1 Zr at a mean 2.11 Å in the crystal). Its own record has further notes. HSE06's is over 2.5."}, {"member": "(0/-1)", "note": "It lies on site 2 of O's 4 kinds (2 Hf and 1 Zr at a mean 2.11 Å in the crystal). -1 is never the stable charge. HSE06's, DD-r²SCAN's, HISS's and r²SCAN's rest on an extended curve."}, {"member": "(-1/-2)", "note": "It lies on site 2 of O's 4 kinds (2 Hf and 1 Zr at a mean 2.11 Å in the crystal). -1 is never the stable charge. Its own record has further notes. r²SCAN's rests on an extended curve.", "DD-r²SCAN": 0.06}]}, {"quantity": "the classical barrier to capturing a hole, in eV, where the level is in the gap and the curves give one under 2.5", "methods_and_checks": ["DFT, in supercells of 120 to 224 sites, with the screened hybrid HSE06, r²SCAN with 1/ε∞ of exact exchange (DD-r²SCAN), the middle-range hybrid HISS and plain r²SCAN. Each has its own band edges and its own curves, along the line between the two charges' minima. A small v is a vacancy. These missed their lab check: half of 16 in HSE06 were 0.12 to 2.3 eV where the measured activation energy is under 0.09, so a high one doesn't show that the real capture is slow."], "members": [{"member": "(+1/0)", "note": "It lies on site 2 of O's 4 kinds (2 Hf and 1 Zr at a mean 2.11 Å in the crystal). Its own record has further notes. HSE06's and DD-r²SCAN's rest on an extended curve.", "HSE06": 0.07, "DD-r²SCAN": 0.01, "HISS": 0.02}, {"member": "(0/-1)", "note": "It lies on site 2 of O's 4 kinds (2 Hf and 1 Zr at a mean 2.11 Å in the crystal). -1 is never the stable charge. HSE06's is over 2.5."}, {"member": "(-1/-2)", "note": "It lies on site 2 of O's 4 kinds (2 Hf and 1 Zr at a mean 2.11 Å in the crystal). -1 is never the stable charge. Its own record has further notes. HSE06's is over 2.5."}]}]}